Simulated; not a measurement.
{"formula": "BiFeO3", "space_group": "R3m", "property": "effective masses", "method": {"name": "r²SCAN+U without spin–orbit coupling or phonons, as the bare bands' conductivity masses, averaged over each edge's carriers at 300 K", "program": "The DFT code and BoltzTraP2 26.3.1", "known_error": "We have no test on magnets, whose masses depend strongly on the functional and the U."}, "notes": ["A carrier's mass is the harmonic mean over directions.", "The distance to the next band is the least at one k-point, among the states within 0.1 eV of the edge.", "Spin–orbit coupling on its heavy atoms can change the masses markedly.", "The moments are held in their order, which a real crystal may have lost at 300 K. Another order, even of nearly the same energy, can halve or double a heavy mass.", "These masses can depend strongly on the U, and with the same U two codes differed by a quarter in one of our tests. Real carriers in such a crystal may hop as small polarons, which are left out.", "The remaining notes are on the crystal's structure and ground state.", "A real form can lie above another if it is made at high pressure or temperature. DFT can also misrank two forms, as r²SCAN puts rutile above anatase, and hcp Co above bcc.", "In our tests on oxides, the gap in r²SCAN with a U missed measured ones by 0.5 eV on average, and was about as often too wide as too narrow.", "r²SCAN+U can choose the wrong magnetic order, or give one to a crystal that really has none."], "structure": {"cell": {"a": 5.626, "c": 7.113}, "sites": [["Bi", "3a", 0, 0, 0], ["Fe", "3a", 0, 0, 0.4245], ["O", "9b", 0.1575, 0.8425, 0.2181]], "relaxed_in": "r²SCAN+U (U = 2.5 eV on Fe)", "starting_structure": "a calculated one from the Materials Project"}, "values": {"electron_mass_mₑ": 2.2, "electron_masses_by_direction_mₑ": {"in the ab plane": 2.0, "along c": 2.7}, "electron_density_of_states_mass_mₑ": 1.9, "effective_density_of_conduction_states_at_300_K_per_cm3": 6.5e+19, "distance_to_the_next_conduction_band_of_its_spin_eV": 0.21, "hole_mass_mₑ": 1.4, "hole_masses_by_direction_mₑ": {"in the ab plane": 1.3, "along c": 2.1}, "hole_density_of_states_mass_mₑ": 4.1, "effective_density_of_valence_states_at_300_K_per_cm3": 2.1e+20, "distance_to_the_next_valence_band_of_its_spin_eV": 0.0}, "ground_state": {"method": "r²SCAN+U", "program": "dft", "energy_above_hull_meV_per_atom": 23, "magnetic_order": "antiferromagnetic"}, "notes_on_the_results": {"notes": ["Two bands of one spin meet at the valence top.", "The magnetic cell is twice as large as the crystal's primitive cell. That folds the bands, so the next band can be the same one, brought from another wavevector.", "The remaining notes are on the crystal's structure and ground state.", "Another structure of this formula, a measured one (COD 2102909) in space group R3c, lies 20 meV per atom below the crystal."]}, "run_times": {"this_property": ["r²SCAN+U single point with band energies, 6 runs (10 atoms, 7×7×7 k-mesh, spin-polarised): from 25 s (bands at 49 k-points) to 55 s (bands at 320 k-points) on 16 vCPUs, summing to 4.0 min.", "BoltzTraP2, band interpolation and Boltzmann transport (10 atoms, 12 bands, 651 irreducible k-points): 36 s on 4 vCPUs (Intel Xeon).", "Together these used 66 vCPU-minutes."]}}